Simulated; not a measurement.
{"formula": "Sr2Ga5Ge", "space_group": "Cmcm", "property": "relaxed structure and formation energy", "method": {"name": "r²SCAN", "program": "dft", "known_error": "On alloys and other crystals with few anions or none in our tests, it missed measured formation enthalpies by 0.05 eV per atom and volumes by 1.5% on average. Its competing phases and elements may have used any of our builds. Put on one zero, their energies agreed within 0.13 meV per atom in nine of ten, but about one magnetic run in fifty ended in another state."}, "notes": ["A learned potential took the relaxation's first steps, and DFT finished it. No distortion of lower symmetry was looked for, except any that an order of spins or orbitals brings, so the crystal may be unstable against one.", "The hull is built from a list of measured and predicted phases of these elements, in the same method. Most of those were relaxed by a learned potential and then loosely by DFT, which in a few left the potential's cell as it was.", "The states at the Fermi level are averaged over about 0.1 eV.", "A label such as Sr1 counts that element's sites, in the structure's order.", "The formation energy is relative to fcc Sr (ferromagnetic in r²SCAN, unlike the real metal; the moments lower that metal by about 8 meV per Sr atom), α-Ga and diamond Ge.", "Our list of phases has no other structure of this formula, so none was compared."], "structure": {"cell": {"a": 4.484, "b": 18.207, "c": 8.839}, "sites": [["Sr", "4a", 0, 0, 0], ["Sr", "4c", 0, 0.2042, 0.25], ["Ga", "4c", 0, 0.4287, 0.25], ["Ga", "8f", 0, 0.1791, 0.6097], ["Ga", "8f", 0, 0.3578, 0.5052], ["Ge", "4c", 0, 0.5687, 0.25]], "relaxed_in": "r²SCAN", "before_relaxation": {"source": "a calculated one from the Alexandria database", "space_group": "Cmcm", "cell": {"a": 4.602, "b": 17.877, "c": 8.969}, "sites": [["Sr", "4a", 0, 0, 0], ["Sr", "4c", 0, 0.2014, 0.25], ["Ga", "4c", 0, 0.4227, 0.25], ["Ga", "8f", 0, 0.1856, 0.6077], ["Ga", "8f", 0, 0.3535, 0.5087], ["Ge", "4c", 0, 0.567, 0.25]]}}, "values": {"formation_energy_eV_per_atom": -0.486, "energy_above_hull_meV_per_atom": 52, "cohesive_energy_eV_per_atom": 3.19, "band_gap_eV": 0.0, "states_at_fermi_level_per_eV_per_atom": 0.28, "unenhanced_sommerfeld_coefficient_mJ_per_K2_per_mol_of_atoms": 0.66, "density_g_per_cm3": 5.49, "volume_Å3_per_atom": 22.55, "magnetic_order": "none", "dimensions_of_bonding": 3, "is_polar": false, "nearest_neighbours_Å": {"Ga–Ga": 2.48, "Ga–Ge": 2.54, "Sr–Ga": 3.21, "Sr–Ge": 3.33}, "neighbours": {"Sr1": "4 Ge at 3.39 Å and 10 Ga (2 at 3.40, 4 at 3.41 and 4 at 3.43 Å)", "Sr2": "12 Ga at 3.21 to 3.59 Å and 2 Ge at 3.33 Å", "Ga1": "1 Ge at 2.55 Å, 6 Ga (2 at 2.60 and 4 at 3.23 Å) and 4 Sr at 3.41 Å", "Ga2": "6 Ga (3 at 2.48 to 2.55 and 3 at 3.23 to 3.38 Å) and 4 Sr (1 at 3.21, 2 at 3.33 and 1 at 3.40 Å)", "Ga3": "1 Ge at 2.54 Å, 3 Ga (2 at 2.55 and 1 at 2.60 Å) and 5 Sr (2 at 3.31, 2 at 3.43 and 1 at 3.59 Å) [1 more Ga at 3.38 Å]", "Ge": "3 Ga (2 at 2.54 and 1 at 2.55 Å) and 6 Sr (2 at 3.33 and 4 at 3.39 Å)"}, "lowest_mixture_of_other_formulas": [{"formula": "SrGa4", "space_group": "I4/mmm", "share_of_atoms": 0.625, "formation_energy_eV_per_atom": -0.479, "structure_is_from": "the Materials Project"}, {"formula": "SrGaGe", "space_group": "P6_3/mmc", "share_of_atoms": 0.375, "formation_energy_eV_per_atom": -0.636, "structure_is_from": "the Materials Project"}], "energy_above_that_mixture_meV_per_atom": 52}, "notes_on_the_results": {"notes": ["No moments survive from a start with parallel spins.", "Its electrons could fill whole bands, but these overlap the next by at least 1.57 eV."]}, "run_times": {"relaxation_and_ground_state": ["The learned potential PET-MAD, first guess at the structure, which DFT may not use (16 atoms): 13 s on 4 vCPUs (AMD EPYC).", "r²SCAN single point, 2 runs (16 atoms): 18 s (120 k-points, light settings) and 24 s (24 k-points, spin-polarised) on 4 vCPUs (AMD EPYC).", "r²SCAN single point, 2 runs (16 atoms): 12 s (120 k-points, spin-polarised, light settings) and 16 s (270 k-points) on 16 vCPUs.", "r²SCAN relaxation, 2 runs (16 atoms): 19 s (144 k-points, 5 steps) and 32 s (270 k-points, 6 steps) on 16 vCPUs (AMD EPYC).", "r²SCAN single point with band energies (16 atoms, 160 k-points, bands at 142 k-points): 26 s on 16 vCPUs (AMD EPYC).", "Together these used 32 vCPU-minutes."]}}